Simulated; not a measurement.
{"formula": "SrCo2(HAsO4)(AsO4)(OH)·H2O", "space_group": "P2_1/c", "property": "relaxed structure and formation energy", "method": {"name": "r²SCAN+U (U = 2.3 eV on Co)", "program": "dft", "known_error": "On oxides and halides with a U in our tests, it missed measured formation enthalpies by 0.03 eV per atom and volumes by 1% on average. Its competing phases and elements may have used any of our builds. Put on one zero, their energies agreed within 0.13 meV per atom in nine of ten, but about one magnetic run in fifty ended in another state."}, "notes": ["A learned potential took the relaxation's first steps, and DFT finished it. No distortion of lower symmetry was looked for, except any that an order of spins or orbitals brings, so the crystal may be unstable against one.", "The hull is built from a list of measured and predicted phases of these elements, in the same method. Most of those were relaxed by a learned potential and then loosely by DFT, which in a few left the potential's cell as it was.", "The energies of the metals with a U, and of O₂, F₂ and Cl₂, each have a shift that is fitted to measured formation enthalpies.", "The formation energy leaves out zero-point energy, which matters with so much hydrogen.", "A label such as Co1 counts that element's sites, in the structure's order.", "Our list of phases has no other structure of this formula, so none was compared.", "In our tests on oxides, the gap in r²SCAN with a U missed measured ones by 0.5 eV on average, and was about as often too wide as too narrow.", "r²SCAN+U can choose the wrong magnetic order, or give one to a crystal that really has none."], "caution": "Some of these results are doubtful; see the notes after them.", "structure": {"cell": {"a": 7.505, "b": 12.907, "c": 9.105, "beta": 114.16}, "sites": [["Sr", "4e", 0.4948, 0.1297, 0.2448], ["Co", "2a", 0, 0, 0], ["Co", "2c", 0, 0, 0.5], ["Co", "4e", 0.0084, 0.2492, 0.0042], ["H", "4e", 0.0619, 0.1249, 0.2919], ["H", "4e", 0.1768, 0.6285, 0.3868], ["H", "4e", 0.2604, 0.1275, 0.4626], ["H", "4e", 0.3896, 0.5855, 0.5988], ["As", "4e", 0.2826, 0.1184, 0.8212], ["As", "4e", 0.281, 0.6331, 0.8305], ["O", "4e", 0.0494, 0.6238, 0.388], ["O", "4e", 0.1152, 0.1243, 0.4157], ["O", "4e", 0.1176, 0.6232, 0.9161], ["O", "4e", 0.1786, 0.1227, 0.9539], ["O", "4e", 0.2314, 0.7416, 0.7147], ["O", "4e", 0.2456, 0.0082, 0.7148], ["O", "4e", 0.2581, 0.2268, 0.7149], ["O", "4e", 0.2682, 0.5314, 0.7064], ["O", "4e", 0.4701, 0.612, 0.5428], ["O", "4e", 0.4976, 0.1403, 0.5181]], "relaxed_in": "r²SCAN+U (U = 2.3 eV on Co)", "before_relaxation": {"source": "a calculated one from the Materials Project", "space_group": "P2_1/c", "cell": {"a": 7.591, "b": 13.109, "c": 9.234, "beta": 114.54}, "sites": [["Sr", "4e", 0.4948, 0.1299, 0.2437], ["Co", "2a", 0, 0, 0], ["Co", "2c", 0, 0, 0.5], ["Co", "4e", 0.0075, 0.2489, 0.0037], ["H", "4e", 0.0578, 0.1251, 0.2906], ["H", "4e", 0.1784, 0.6274, 0.3933], ["H", "4e", 0.2581, 0.1277, 0.4618], ["H", "4e", 0.3928, 0.5849, 0.6028], ["As", "4e", 0.2788, 0.1185, 0.8184], ["As", "4e", 0.2812, 0.6327, 0.8303], ["O", "4e", 0.0476, 0.6234, 0.388], ["O", "4e", 0.1123, 0.1248, 0.415], ["O", "4e", 0.1135, 0.6231, 0.9133], ["O", "4e", 0.1771, 0.1228, 0.9536], ["O", "4e", 0.2328, 0.7418, 0.7139], ["O", "4e", 0.2436, 0.0072, 0.7124], ["O", "4e", 0.2568, 0.2276, 0.7119], ["O", "4e", 0.27, 0.5316, 0.7036], ["O", "4e", 0.471, 0.612, 0.5448], ["O", "4e", 0.4964, 0.1385, 0.5144]]}}, "values": {"formation_energy_eV_per_atom": -1.623, "energy_above_hull_meV_per_atom": 0, "band_gap_eV": 3.31, "gap_is_direct": true, "least_direct_gap_eV": 3.31, "density_g_per_cm3": 4.29, "volume_Å3_per_atom": 10.59, "magnetic_order": "antiferromagnetic", "kind_of_order_is_decided_in_this_method": false, "net_moment_μB_per_formula_unit": 0.0, "dimensions_of_bonding": 3, "is_polar": false, "nearest_neighbours_Å": {"H–O": 0.96, "As–O": 1.67, "Co–O": 2.01, "Sr–O": 2.48}, "neighbours": {"Sr": "7 O at 2.48 to 2.75 Å [1 more O at 3.26 Å]", "Co1 and Co3": "6 O at 2.01 to 2.23 Å [CoO₆ octahedron, uneven bonds, angles 77 to 104°]", "Co2": "6 O (2 at 2.07 and 4 at 2.11 Å) [CoO₆ octahedron, angles 82 to 98°]", "H1, H3 and H4": "1 O at 1.00 to 1.03 Å, facing 1 O at 1.50 to 1.73 Å (O–H···O 170 to 174°)", "H2": "1 O at 0.96 Å, facing 1 O at 2.09 Å (O–H···O 140°)", "As1 and As2": "4 O at 1.67 to 1.76 Å [AsO₄ tetrahedron, angles 99 to 115°]", "O1": "1 H at 0.96 Å and 2 Co at 2.01 and 2.03 Å (Co–O–Co 106°)", "O2": "2 H at 1.00 and 1.03 Å (110° apart) and 2 Co at 2.11 and 2.12 Å (Co–O–Co 100°)", "O3": "1 As at 1.71 Å and 2 Co at 2.11 and 2.17 Å", "O4": "1 As at 1.69 Å, 2 Co at 2.22 and 2.23 Å and 1 Sr at 2.74 Å", "O5, O6, O7 and O8": "1 As at 1.67 to 1.71 Å, 1 Co at 2.07 to 2.16 Å (As–O–Co 118 to 121°) and 1 Sr at 2.50 to 2.62 Å", "O9": "1 H at 1.00 Å, 1 As at 1.76 Å and 1 Sr at 2.75 Å", "O10": "1 H at 1.65 Å (bonded to another atom), 1 As at 1.67 Å and 1 Sr at 2.48 Å"}, "shortest_distances_of_other_pairs_Å": {"Co–Co": 3.22, "Sr–Co": 3.74}, "lowest_mixture_of_other_formulas": [{"formula": "Co3(AsO4)2·8H2O", "space_group": "C2/m", "share_of_atoms": 0.354, "formation_energy_eV_per_atom": -1.231, "structure_is_from": "the Materials Project"}, {"formula": "SrCo(AsO4)(OH)", "space_group": "P2_12_12_1", "share_of_atoms": 0.344, "formation_energy_eV_per_atom": -1.969, "structure_is_from": "the Materials Project"}, {"formula": "Co2(AsO4)(OH)", "space_group": "Pnnm", "share_of_atoms": 0.172, "formation_energy_eV_per_atom": -1.389, "structure_is_from": "the Materials Project"}, {"formula": "SrAs2O6", "space_group": "P6_3/mcm", "share_of_atoms": 0.129, "formation_energy_eV_per_atom": -2.033, "structure_is_from": "the Materials Project"}], "energy_above_that_mixture_meV_per_atom": -7}, "notes_on_the_results": {"notes": ["Through its 7 O, Sr shares edges with 2 Co and 1 As, and corners with 2 Co and 5 As. Through its 6 O, Co1 shares edges with 2 Sr and 2 Co, and corners with 4 As. Through its 6 O, Co2 shares edges with 2 Co, and corners with 2 Sr and 4 As. Through its 6 O, Co3 shares edges with 1 Sr and 2 Co, and corners with 1 Sr and 4 As. Through its 4 O, As1 shares an edge with 1 Sr, and corners with 2 Sr and 4 Co. Through its 4 O, As2 shares corners with 3 Sr and 4 Co.", "The formation energy is relative to fcc Sr (ferromagnetic in r²SCAN, unlike the real metal; the moments lower that metal by about 8 meV per Sr atom), Co's fitted energy, H₂ molecules, black As (not its usual form) and O₂'s fitted energy.", "The relaxed crystal is itself among the listed phases, one from the Materials Project, and the Materials Project or the COD lists a sample in its space group.", "The magnetic order is undecided, since the lowest states are too close to rank with confidence.", "Occupations of the d shells' natural orbitals, out of 1 for each spin, with U = 2.3 eV on Co: Co1, majority 1.00 × 3, 0.99 × 2 and minority 1.00, 0.99, 0.14, 0.08, 0.04; Co2, majority 1.00 × 4, 0.99 and minority 1.00, 0.99, 0.11, 0.10, 0.03; Co3, majority 1.00 × 3, 0.99 × 2 and minority 1.00, 0.99, 0.13, 0.09, 0.04.", "The electrons with a U may settle in several states, and this is the lowest that a search found in this cell.", "The band gap is direct, at Γ."]}, "run_times": {"relaxation_and_ground_state": ["The learned potential PET-OMat, first guess at the structure, which DFT may not use (76 atoms): 12 s on 4 vCPUs (Intel Xeon).", "r²SCAN+U single point, 68 runs: from 22 s (76 atoms, 8 k-points, spin-polarised, light settings) to 6.0 min (152 atoms, 24 k-points, spin-polarised) on 16 vCPUs, summing to 87 min.", "r²SCAN+U search for the lowest filling of the orbitals, 2 runs (76 atoms, 4 k-points, spin-polarised, light settings): 75 s to 11 min each on 16 vCPUs.", "r²SCAN+U relaxation (76 atoms, 12 k-points, spin-polarised, 8 steps): 86 s on 16 vCPUs (Intel Xeon).", "r²SCAN+U single point with band energies, 2 runs (76 atoms, 48 k-points, spin-polarised): 5.1 min (bands at 34 k-points) and 5.9 min (bands at 91 k-points) on 16 vCPUs (Intel Xeon).", "Together these used 30 vCPU-hours."]}}